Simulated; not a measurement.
{"formula": "BiCuNiSe3", "space_group": "P2_12_12_1", "property": "refractive index and optical absorption", "method": {"name": "r²SCAN by independent particles, moved to HSE06's gap, without excitons, local fields, phonons or spin–orbit coupling", "program": "dft"}, "notes": ["The onsets share the error of HSE06's gap. In our tests on eight compounds of Cr, Fe, Co or Ni without moments, HSE06's gap was always wider than the measured one, by 0.5 to 2.3 eV, about as much as it lay above plain r²SCAN's.", "Coordinates of k are in the reciprocal axes of the conventional cell.", "The remaining notes are on the crystal's structure and ground state.", "r²SCAN puts Cu's and Ag's filled d levels too high, so such a compound's gap is typically 0.6 to 1.1 eV too narrow, and can close."], "caution": "Some of these results are doubtful; see the notes after them.", "structure": {"cell": {"a": 5.065, "b": 7.912, "c": 13.041}, "sites": [["Bi", "4a", 0.0928, 0.1238, 0.1385], ["Cu", "4a", 0.0245, 0.1163, 0.4399], ["Ni", "4a", 0.0076, 0.6339, 0.7487], ["Se", "4a", 0.2237, 0.1314, 0.9081], ["Se", "4a", 0.2193, 0.3813, 0.7018], ["Se", "4a", 0.2282, 0.6336, 0.9063]], "relaxed_in": "r²SCAN", "starting_structure": "a calculated one from the Open Quantum Materials Database"}, "values": {"refractive_index_at_long_wavelengths": 4.3, "electronic_permittivity": 18.5, "refractive_index_at_589_nm": 4.51, "refractive_index_at_589_nm_by_polarisation": {"along a": 4.22, "along b": 4.63, "along c": 4.71}, "birefringence_at_long_wavelengths": 0.259, "birefringence_at_589_nm": 0.486, "abbe_number": null, "onset_of_direct_absorption_at_1_per_μm_eV": 1.22, "onset_above_band_gap_eV": 0.14, "onset_of_direct_absorption_at_10_per_μm_eV": 1.46, "direct_absorption_at_589_nm_per_μm": 58, "efficiency_of_an_ideal_solar_cell_0.5_μm_thick_by_direct_absorption_percent": 28.2}, "ground_state": {"method": "r²SCAN", "program": "dft", "energy_above_hull_meV_per_atom": 27, "magnetic_order": "none"}, "notes_on_the_results": {"notes": ["The shift to HSE06's gap, of 0.74 eV, is probably set by d or f levels. It would then be false for the other transitions, and this spectrum far from the real one.", "Every transition is moved up by 0.74 eV, which makes the least direct gap 1.13 eV, as in HSE06. The band gap in HSE06 is 1.07 eV, and without phonons nothing is absorbed between the two.", "The transition across r²SCAN's least direct gap, at a point near k = (0.33, 0, 0), is weak: its Kane energy 2|p|²/m is 0.02 eV, as a mean over polarisations (0.00 along a, 0.06 along b and 0.01 along c). The first transition at that point whose mean Kane energy is 1 eV or more lies 1.34 eV higher.", "Some polarisation reaches 1 per μm at 1.19 eV, and at 1.31 eV all of them do, a spread of 0.11 eV. By axis, it is first reached at 1.26 eV along a, 1.19 eV along b and 1.31 eV along c.", "Up to 8 eV, the mean ε₂, smoothed by 0.1 eV, has a peak of 26 at 1.8 eV.", "Light of 589 nm lies above the direct gap, so the index there is the real part of a complex one, which we haven't tested and which can change fast with the wavelength. The mean index doesn't rise from 656 nm to 486, where it is 4.68 and 3.78, so it has no Abbe number.", "Sunlight (AM1.5G) offers 44.8 mA/cm² above the band gap of 1.07 eV, of which a film 500 nm thick on a mirror, with no reflection at its front, absorbs 39.4 by direct transitions. With only the radiative loss of a perfect absorber with that gap, a film's efficiency would be 28.2%. That is as uncertain as the absorption near the edge.", "The shift exceeds the gap that it corrects, so the strength of the absorption near the edge is uncertain. If p, d or f levels of Bi form a band edge, spin–orbit coupling mixes them, which can brighten a weak or forbidden transition, though not one that parity forbids, and can shrink the spread between polarisations.", "Spin–orbit coupling, which is left out, narrows the least direct gap by 0.20 eV, and may move the onsets by as much.", "The remaining notes are on the crystal's structure and ground state.", "The ground state's band edges weren't searched for again with spin–orbit coupling, so its gap with that may be too wide."], "on_the_method": {"known_error": "In our test on pyrite, in which so large a shift was set by d levels, this method put the edge of absorption over 1 eV too high."}}, "run_times": {"this_property": ["HSE06 single point with band energies (24 atoms, 30 k-points, bands at 12 k-points): 1.9 min on 32 vCPUs (Intel Xeon).", "r²SCAN single point with independent-particle optics (24 atoms, 60 k-points, 30-point k-mesh for the optics, 318 bands, k·p interpolation between the k-points): 8.5 min on 4 vCPUs (Intel Xeon).", "r²SCAN single point with independent-particle optics (24 atoms, 60 k-points, 1 k-point for the optics, 50 empty bands): 4.8 min on 4 vCPUs (Intel Xeon).", "Together these used 1.9 vCPU-hours."]}}